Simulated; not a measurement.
{"formula": "CoIrZnGa", "space_group": "F-43m", "property": "optical response and colour of a metal", "method": {"name": "r²SCAN", "program": "dft", "known_error": "In our tests on 21 metals, its reflectance near 633 nm missed the measured one by 4 percentage points in the median, but by 19 to 28 in copper, TiN and AuAl₂, and in an earlier test by 38 in VN."}, "notes": ["The spectrum is that of independent particles, without local fields or spin–orbit coupling. The free electrons' damping isn't calculated, but taken as 0.1 eV. The transitions between bands are smeared by 0.1 eV, and their lifetimes, which would smooth peaks and dips, are left out.", "A reflectance is a flat surface's at normal incidence, and the colour is that of its mirror reflection in daylight. They and ε are means over polarisations. The film is free-standing and has that mean ε, and the sunlight is AM1.5G. The sphere is far smaller than the wavelength, and a value for a range is a mean over photon energy.", "These are the figures of the magnetic order that is given, and can change much with that order. The plasma energy and colour can be far off if the moments are false. Its magnetic order, with its orbitals, has less symmetry than the structure, and so adds to any difference between polarisations. Domains, or warmth, would average that part out.", "The lowest plasmon is taken as the first energy at which ε₁ rises through zero with an ε₂ under 2, or under 5 if that zero is sharp. The strongest peak of energy loss can lie far higher. Over 8 eV ε₁ often grazes zero, so the plasmon can be many eV wide, and another zero could have counted. Its energy hasn't been tested against measurement.", "The remaining notes are on the crystal's structure and ground state.", "r²SCAN puts the magnetic metals Cr, Fe and Co too low in energy beside many of their compounds, so one that has been made can seem unstable, most of all where that element is among its competing phases."], "caution": "The crystal's structure or ground state is in some doubt; see the notes after the results.", "structure": {"cell": {"a": 5.919}, "sites": [["Co", "4a", 0, 0, 0], ["Ir", "4b", 0.5, 0.5, 0.5], ["Zn", "4c", 0.25, 0.25, 0.25], ["Ga", "4d", 0.75, 0.75, 0.75]], "relaxed_in": "r²SCAN", "starting_structure": "a calculated one from the Open Quantum Materials Database"}, "values": {"unscreened_plasma_energy_of_free_electrons_eV": 5.14, "polarisation_of_plasmon_and_onset": "in the direction in which the crystal conducts best", "lowest_plasmon_eV": 19.7, "interband_onset_eV": null, "reflectance_percent": {"450 nm": 50, "550 nm": 60, "633 nm": 65, "650 nm": 65}, "permittivity_at_633_nm": {"ε1": -11, "ε2": 21}, "interband_ε2": {"0.5 eV": 24, "0.75 eV": 34, "1 eV": 35, "1.25 eV": 38, "1.5 eV": 36, "2 eV": 19, "3 eV": 10, "5 eV": 6.3}, "plasmonic_quality_−ε1/ε2_at_633_nm": 0.5, "colour_CIELAB": {"L*": 82, "a*": -1, "b*": 9, "C*": 9}, "sunlight_absorbed_by_an_opaque_piece_percent": 38, "daylight_through_a_10_nm_film_percent": 26, "width_of_hyperbolic_range_eV": null, "absorption_of_a_small_sphere_in_water_um2_per_um3": {"400 to 700 nm": 20, "700 to 1350 nm": 4.3}, "mean_interband_ε2_from_800_to_2500_nm": 34}, "ground_state": {"method": "r²SCAN", "program": "dft", "energy_above_hull_meV_per_atom": 37, "magnetic_order": "antiferromagnetic"}, "notes_on_the_results": {"notes": ["The free electrons' plasma energy is 5.14 eV (5.7 at 45° from b, 5.7 at 35° from a and 3.8 at 55° from c). The plasmon is given for light polarised in the direction in which the crystal conducts best. That polarisation's ε₁ first rises through zero at 1.21 eV, but with an ε₂ of 31 that is too damped to count as a plasmon. The lowest zero that is sharp, or has little loss, is the plasmon at 19.70 eV.", "Up to 8 eV, the mean ε₂ of the transitions between bands has a local peak of 41 at 1.4 eV. For light polarised in the direction in which the crystal conducts best, the ε₂ of the transitions between bands is already over 1 at 0.3 eV, the lowest energy that is looked at, so no onset is given. A clear window, in which it stays under 1 just above the plasmon, is looked for only where the plasmon lies under 5 eV.", "At 633 nm, depending on the polarisation, the reflectance runs from 62 to 71%, a contrast of 9 points.", "Between 0.5 and 5 eV, a small sphere of it in water absorbs with its most prominent peak at 3.74 eV, where its cross-section for each volume is 52 μm² per μm³ and ε is −1.1 + 6.7i for the polarisation that absorbs most. The sphere's plasmon needs ε₁ near −3.5 and a small ε₂.", "From 0.51 eV to 1.21 eV, ε₁ is negative for one polarisation and positive for another, and that is the widest of several such stretches. But to count as hyperbolic it has to be larger in size than ε₂ in both, and no such range is 0.05 eV wide. Within that stretch it comes nearest at 0.64 eV, where ε is −47 + 30i at 35° from a and 30 + 43i at 55° from a.", "The order of its spins splits polarisations that the structure makes alike, so its contrast between polarisations and any hyperbolic range may owe something to that order, and aren't given as values.", "The remaining notes are on the crystal's structure and ground state.", "Only some starts reach its moments, and DFT often gives such a metal moments that the real one lacks, so this one's may not be real."]}, "run_times": {"this_property": ["r²SCAN single point with independent-particle optics (8 atoms, 864 k-points, 114 bands, k·p interpolation between the k-points, spin-polarised): 3.8 min on 4 vCPUs (Intel Xeon)."]}}